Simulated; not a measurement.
{"material": "amorphous Zr₀.₉Ti₀.₁O₂ on Ge₇Sn", "family": "amorphous insulators on silicon, germanium and other cubic channels", "design": {"channel": "Ge7Sn", "host": "Zr", "guest": "Ti", "share": 0.1, "nitrogen": 0}, "what": "one periodic stack of amorphous Zr₀.₉Ti₀.₁O₂ and Ge₇Sn(001), with two interfaces", "formula": "Sn12Ti4Zr38Ge76O100", "method": "A stack is periodic, with two abrupt interfaces on Ge₇Sn(001), and has no native oxide, interlayer, hydrogen or fixed charge. The insulator has just enough extra anions to take the electrons of the faces' cut bonds. The channel is an unstrained, ordered cell of eight atoms, and not a random alloy. The insulator was melted and quenched between the faces by the learned potential PET-MAD, with every mass set to 25 u, under restraints that keep the channel whole, its back bonds free of anions, the anions apart and the film unpolarised. Then r²SCAN relaxed it for up to about eight steps at one k-point, with the channel's inner planes held, and lined up the two sides by the potentials at their atoms. The insulator's edges are medians over 6 cells of the glass alone, which PET-MAD quenched and r²SCAN relaxed. They are from PBE0 with 1/ε∞ of exact exchange, in one snapshot of PET-MAD's zero-point and 300 K vibrations. The channel's edges are HSE06's at r²SCAN's lattice, with the valence edge raised as spin–orbit coupling raises r²SCAN's. The code is our DFT code, but for the channel's lattice and spin–orbit shift and the glass's ε∞, which are VASP's.", "check_against_measurements": {"summary": "This method failed its check, against internal photoemission from one group on 12 channels and photoemission from seven groups on silicon. Between channels, a change in the insulator's conduction edge over the channel's valence edge was 0.68 eV off (root mean square), where 0.5 was allowed and predicting no change gives 0.70. A change of insulator was 0.69 eV off for electrons, against 0.64, and 0.87 for holes, against 0.92. Without silica, both were about twice as far off as predicting no change. Against internal photoemission, the conduction edges of insulators other than silica lay 0.5 eV too low on silicon, on average, and 0.5 eV too high on germanium. Barriers for holes were 0.7 eV too high on average, and Al₂O₃'s and HfO₂'s on silicon 0.9 to 2.3 eV too high. Nine of the alloy channels weren't compared, SiGe among them. The channel's gap, which the barrier for electrons subtracts, is unchecked, as are the density, the permittivity and the bonds.", "properties": {}}, "caveats": ["The potential feels no long-range field, and it sets where the ions near the interface end up, and so the interface's dipole. Melting eight pairs again in r²SCAN moved their mean barriers by up to 0.7 eV, and the standard errors leave that out.", "A stack has a gap if r²SCAN gives it over 0.3 eV at its one k-point. The others are averaged in, and the mean is unsound if they are the majority.", "By our own rule, a cell is partly crystallised if its cations' strongest Bragg peak is over half a perfect crystal's. Glassy ones have 0.15 to 0.4 of it, and some lie between.", "The hybrid's gaps of these glasses can miss those of real films by about 2 eV either way. Silica's is 9.9 eV against a measured 8.9 (Afanas'ev and Stesmans, 2000)."], "caution": "Some of these results are doubtful; see the notes after them.", "this_stack": {"electron_barrier_ev": 2.411, "hole_barrier_ev": 3.096, "r2scan_gap_at_one_k_point_ev": 0.777}, "mean_of_all_stacks": {"electron_barrier_ev": 2.5, "hole_barrier_ev": 3.007, "percent_with_a_gap": 90.0}, "partly_crystallised": false, "strongest_bragg_peak_of_the_cations": 0.192, "mean_atom_of_the_channel_faces": {"bonds_to_insulator_anions": 2.062, "bonds_to_insulator_cations": 0.062, "bonds_along_the_face": 0.0, "share_with_under_four_bonds": 0.125}, "largest_force_left_ev_angstrom": 0.609, "quench_ps": 13.8, "structure_from_learned_potential": {"lattice_angstrom": [[11.592, 0.0, 0.0], [0.0, 11.592, 0.0], [0.0, 0.0, 31.25]], "sites_fractional": [["Ge", 0.9936, 0.9707, 0.467], ["Ge", 0.2633, 0.3359, 0.5068], ["Ge", 0.9903, 0.4627, 0.4725], ["Ge", 0.2678, 0.7905, 0.4687], ["Ge", 0.469, 0.9983, 0.4664], ["Ge", 0.7548, 0.2844, 0.4728], ["Ge", 0.4906, 0.4557, 0.467], ["Ge", 0.7574, 0.7741, 0.4645], ["Ge", 0.1401, 0.3491, 0.4224], ["Sn", 0.3432, 0.1647, 0.4258], ["Ge", 0.1298, 0.8777, 0.416], ["Sn", 0.3736, 0.6202, 0.4266], ["Ge", 0.6289, 0.3725, 0.416], ["Sn", 0.8695, 0.1279, 0.4261], ["Ge", 0.6119, 0.8833, 0.4192], ["Sn", 0.883, 0.6177, 0.423], ["Ge", 0.0008, 0.2495, 0.3734], ["Ge", 0.2516, 0.0056, 0.3719], ["Ge", 0.004, 0.7511, 0.3721], ["Ge", 0.2435, 0.4945, 0.3744], ["Ge", 0.5003, 0.2495, 0.3724], ["Ge", 0.7444, 0.9993, 0.3735], ["Ge", 0.4996, 0.7484, 0.3735], ["Ge", 0.7495, 0.4997, 0.3716], ["Ge", 0.125, 0.125, 0.3261], ["Ge", 0.375, 0.375, 0.3261], ["Ge", 0.125, 0.625, 0.3261], ["Ge", 0.375, 0.875, 0.3261], ["Ge", 0.625, 0.125, 0.3261], ["Ge", 0.875, 0.375, 0.3261], ["Ge", 0.625, 0.625, 0.3261], ["Ge", 0.875, 0.875, 0.3261], ["Ge", 0.0041, 0.9959, 0.2813], ["Ge", 0.2459, 0.2541, 0.2813], ["Ge", 0.0041, 0.4959, 0.2813], ["Ge", 0.2459, 0.7541, 0.2813], ["Ge", 0.5041, 0.9959, 0.2813], ["Ge", 0.7459, 0.2541, 0.2813], ["Ge", 0.5041, 0.4959, 0.2813], ["Ge", 0.7459, 0.7541, 0.2813], ["Ge", 0.125, 0.375, 0.2334], ["Sn", 0.375, 0.125, 0.2334], ["Ge", 0.125, 0.875, 0.2334], ["Sn", 0.375, 0.625, 0.2334], ["Ge", 0.625, 0.375, 0.2334], ["Sn", 0.875, 0.125, 0.2334], ["Ge", 0.625, 0.875, 0.2334], ["Sn", 0.875, 0.625, 0.2334], ["Ge", 0.0041, 0.2541, 0.1855], ["Ge", 0.2459, 0.9959, 0.1855], ["Ge", 0.0041, 0.7541, 0.1855], ["Ge", 0.2459, 0.4959, 0.1855], ["Ge", 0.5041, 0.2541, 0.1855], ["Ge", 0.7459, 0.9959, 0.1855], ["Ge", 0.5041, 0.7541, 0.1855], ["Ge", 0.7459, 0.4959, 0.1855], ["Ge", 0.125, 0.125, 0.1406], ["Ge", 0.375, 0.375, 0.1406], ["Ge", 0.125, 0.625, 0.1406], ["Ge", 0.375, 0.875, 0.1406], ["Ge", 0.625, 0.125, 0.1406], ["Ge", 0.875, 0.375, 0.1406], ["Ge", 0.625, 0.625, 0.1406], ["Ge", 0.875, 0.875, 0.1406], ["Ge", 0.008, 0.9946, 0.0923], ["Ge", 0.2563, 0.2452, 0.0949], ["Ge", 0.0051, 0.4926, 0.0946], ["Ge", 0.2554, 0.7456, 0.0986], ["Ge", 0.5066, 0.996, 0.0949], ["Ge", 0.7448, 0.2577, 0.0938], ["Ge", 0.5075, 0.4953, 0.0968], ["Ge", 0.7585, 0.7407, 0.0957], ["Ge", 0.1315, 0.3649, 0.0513], ["Sn", 0.3751, 0.1108, 0.0403], ["Ge", 0.1487, 0.8669, 0.0505], ["Sn", 0.3855, 0.6278, 0.0467], ["Ge", 0.5984, 0.3594, 0.0467], ["Sn", 0.8765, 0.1286, 0.0437], ["Ge", 0.6382, 0.8688, 0.0531], ["Sn", 0.8718, 0.6062, 0.0409], ["Ge", 0.0063, 0.2712, 0.9962], ["Ge", 0.3128, 0.9103, 0.9983], ["Ge", 0.057, 0.7128, 0.0062], ["Ge", 0.2502, 0.4877, 0.0046], ["Ge", 0.5389, 0.159, 0.9836], ["Ge", 0.7698, 0.9606, 0.9958], ["Ge", 0.511, 0.7743, 0.9985], ["Ge", 0.6929, 0.5082, 0.9967], ["Zr", 0.0913, 0.2342, 0.8893], ["O", 0.4262, 0.7683, 0.6347], ["O", 0.1078, 0.6281, 0.8939], ["O", 0.7472, 0.8932, 0.6078], ["O", 0.3481, 0.2852, 0.7429], ["Zr", 0.9462, 0.4361, 0.5837], ["O", 0.6967, 0.0416, 0.8164], ["O", 0.9351, 0.4941, 0.8712], ["Zr", 0.5222, 0.0548, 0.8082], ["O", 0.9702, 0.8042, 0.5738], ["Zr", 0.973, 0.2853, 0.6947], ["O", 0.5373, 0.3272, 0.7051], ["Zr", 0.7452, 0.8675, 0.8147], ["O", 0.0129, 0.0867, 0.8649], ["O", 0.2571, 0.4893, 0.5103], ["O", 0.5237, 0.5943, 0.7237], ["O", 0.3335, 0.5601, 0.8881], ["O", 0.886, 0.9624, 0.7858], ["O", 0.8098, 0.9764, 0.7109], ["O", 0.9301, 0.3707, 0.642], ["Zr", 0.8212, 0.8604, 0.5522], ["O", 0.3672, 0.896, 0.489], ["Ti", 0.8129, 0.6449, 0.7622], ["Zr", 0.5713, 0.4907, 0.8332], ["O", 0.1631, 0.7445, 0.6014], ["O", 0.4528, 0.6402, 0.8091], ["O", 0.5181, 0.3844, 0.8875], ["O", 0.9731, 0.2707, 0.562], ["O", 0.5713, 0.5293, 0.6058], ["O", 0.137, 0.5861, 0.9817], ["O", 0.5282, 0.8159, 0.9424], ["O", 0.8636, 0.1835, 0.8096], ["O", 0.7211, 0.4847, 0.9406], ["O", 0.7945, 0.3431, 0.7629], ["O", 0.2642, 0.5356, 0.7566], ["Zr", 0.9119, 0.1266, 0.5806], ["O", 0.8966, 0.9949, 0.9648], ["O", 0.7935, 0.2091, 0.6944], ["Zr", 0.0841, 0.5662, 0.7457], ["O", 0.7181, 0.7542, 0.5191], ["O", 0.5303, 0.0149, 0.5972], ["O", 0.3167, 0.0257, 0.6836], ["O", 0.9619, 0.7215, 0.7529], ["O", 0.0514, 0.7872, 0.9567], ["O", 0.0317, 0.015, 0.605], ["O", 0.9507, 0.4045, 0.9757], ["Zr", 0.1842, 0.7826, 0.9031], ["O", 0.3578, 0.8208, 0.7441], ["O", 0.0885, 0.5332, 0.6017], ["O", 0.1131, 0.9356, 0.6951], ["O", 0.1269, 0.6425, 0.8078], ["Zr", 0.887, 0.3708, 0.8208], ["O", 0.2584, 0.2348, 0.8758], ["O", 0.0258, 0.5154, 0.5245], ["O", 0.1382, 0.4009, 0.9111], ["O", 0.0489, 0.2961, 0.8284], ["O", 0.6171, 0.6433, 0.9823], ["Zr", 0.6706, 0.4384, 0.737], ["O", 0.4686, 0.9625, 0.8623], ["O", 0.8, 0.0389, 0.5416], ["O", 0.8797, 0.8687, 0.4828], ["O", 0.4019, 0.33, 0.4766], ["Zr", 0.6877, 0.6958, 0.9217], ["O", 0.5744, 0.2741, 0.5938], ["O", 0.5221, 0.4204, 0.7781], ["O", 0.7561, 0.8358, 0.9582], ["O", 0.0946, 0.6375, 0.6891], ["O", 0.3403, 0.5865, 0.5813], ["Zr", 0.0355, 0.0853, 0.7985], ["Zr", 0.0181, 0.5046, 0.9279], ["Ti", 0.4321, 0.6087, 0.6249], ["O", 0.6822, 0.2666, 0.5229], ["O", 0.7164, 0.3973, 0.8478], ["Ti", 0.6198, 0.4089, 0.564], ["O", 0.6947, 0.558, 0.7886], ["O", 0.7619, 0.1574, 0.6105], ["O", 0.6225, 0.2754, 0.9663], ["Zr", 0.3049, 0.2516, 0.8066], ["O", 0.0959, 0.1986, 0.6632], ["O", 0.558, 0.8529, 0.7967], ["Zr", 0.9654, 0.8833, 0.7298], ["Zr", 0.6844, 0.3252, 0.9079], ["O", 0.4604, 0.0961, 0.94], ["O", 0.0708, 0.2013, 0.9531], ["O", 0.4539, 0.1994, 0.827], ["O", 0.2044, 0.1154, 0.7887], ["O", 0.6665, 0.1355, 0.8946], ["O", 0.9345, 0.5316, 0.7909], ["O", 0.8621, 0.6896, 0.9101], ["O", 0.667, 0.7019, 0.6609], ["Zr", 0.4369, 0.9397, 0.6412], ["Zr", 0.8237, 0.1086, 0.8652], ["O", 0.6072, 0.1503, 0.7546], ["O", 0.5598, 0.4771, 0.5168], ["Zr", 0.6321, 0.1139, 0.5599], ["Zr", 0.5717, 0.9871, 0.9139], ["Zr", 0.1865, 0.5988, 0.5537], ["O", 0.191, 0.7603, 0.5182], ["O", 0.1028, 0.9287, 0.774], ["Zr", 0.2594, 0.9592, 0.743], ["O", 0.7223, 0.7791, 0.7507], ["O", 0.5797, 0.6302, 0.8769], ["Zr", 0.4865, 0.7744, 0.8511], ["Zr", 0.2878, 0.5926, 0.8253], ["O", 0.3261, 0.4113, 0.9652], ["O", 0.0491, 0.4042, 0.7294], ["O", 0.973, 0.1442, 0.741], ["Zr", 0.7903, 0.1207, 0.7512], ["O", 0.6977, 0.4087, 0.6694], ["O", 0.8583, 0.269, 0.8913], ["O", 0.6482, 0.8334, 0.875], ["O", 0.2596, 0.9684, 0.603], ["Zr", 0.1312, 0.888, 0.5661], ["O", 0.8308, 0.7218, 0.824], ["O", 0.5285, 0.1261, 0.6721], ["O", 0.8315, 0.9368, 0.8732], ["O", 0.8819, 0.6016, 0.6151], ["O", 0.0554, 0.9903, 0.5184], ["O", 0.408, 0.0545, 0.7594], ["Zr", 0.3984, 0.4611, 0.7255], ["Zr", 0.7384, 0.8562, 0.6685], ["O", 0.0432, 0.8308, 0.8733], ["Zr", 0.1603, 0.0469, 0.6502], ["O", 0.5535, 0.0512, 0.5085], ["Zr", 0.9159, 0.8597, 0.9218], ["Zr", 0.7306, 0.5568, 0.6401], ["O", 0.7644, 0.444, 0.5795], ["Zr", 0.6549, 0.2439, 0.6548], ["O", 0.9111, 0.8009, 0.6718], ["O", 0.863, 0.3853, 0.489], ["Zr", 0.0235, 0.6886, 0.6353], ["Zr", 0.3374, 0.3956, 0.9], ["Ti", 0.4757, 0.1811, 0.7226], ["O", 0.3724, 0.5138, 0.666], ["O", 0.644, 0.0371, 0.9763], ["O", 0.3103, 0.4166, 0.8297], ["O", 0.5596, 0.8886, 0.6908], ["O", 0.7905, 0.5646, 0.7129], ["O", 0.3087, 0.7688, 0.8571], ["Zr", 0.9802, 0.6505, 0.844], ["O", 0.263, 0.8887, 0.9456], ["Zr", 0.5252, 0.7642, 0.7362]]}, "structure_after_r2scan": {"lattice_angstrom": [[11.592, 0.0, 0.0], [0.0, 11.592, 0.0], [0.0, 0.0, 31.25]], "sites_fractional": [["Ge", 0.0008, 0.9738, 0.4621], ["Ge", 0.2626, 0.3482, 0.5063], ["Ge", 0.9893, 0.4644, 0.4694], ["Ge", 0.2679, 0.7948, 0.4668], ["Ge", 0.4754, 0.9972, 0.4658], ["Ge", 0.753, 0.2867, 0.4707], ["Ge", 0.4897, 0.4594, 0.4638], ["Ge", 0.7596, 0.7859, 0.4645], ["Ge", 0.1396, 0.3493, 0.4197], ["Sn", 0.3463, 0.1623, 0.4254], ["Ge", 0.1325, 0.8785, 0.4131], ["Sn", 0.3702, 0.6222, 0.4273], ["Ge", 0.6274, 0.3728, 0.4149], ["Sn", 0.8723, 0.1316, 0.4269], ["Ge", 0.6136, 0.884, 0.4162], ["Sn", 0.8795, 0.6244, 0.4215], ["Ge", 0.9999, 0.2516, 0.3721], ["Ge", 0.2544, 0.008, 0.3709], ["Ge", 0.0059, 0.7521, 0.3707], ["Ge", 0.2433, 0.4958, 0.3739], ["Ge", 0.5001, 0.2493, 0.3714], ["Ge", 0.7479, 0.0023, 0.373], ["Ge", 0.4978, 0.7473, 0.3729], ["Ge", 0.7488, 0.4991, 0.371], ["Ge", 0.125, 0.125, 0.3261], ["Ge", 0.375, 0.375, 0.3261], ["Ge", 0.125, 0.625, 0.3261], ["Ge", 0.375, 0.875, 0.3261], ["Ge", 0.625, 0.125, 0.3261], ["Ge", 0.875, 0.375, 0.3261], ["Ge", 0.625, 0.625, 0.3261], ["Ge", 0.875, 0.875, 0.3261], ["Ge", 0.0041, 0.9959, 0.2813], ["Ge", 0.2459, 0.2541, 0.2813], ["Ge", 0.0041, 0.4959, 0.2813], ["Ge", 0.2459, 0.7541, 0.2813], ["Ge", 0.5041, 0.9959, 0.2813], ["Ge", 0.7459, 0.2541, 0.2813], ["Ge", 0.5041, 0.4959, 0.2813], ["Ge", 0.7459, 0.7541, 0.2813], ["Ge", 0.125, 0.375, 0.2334], ["Sn", 0.375, 0.125, 0.2334], ["Ge", 0.125, 0.875, 0.2334], ["Sn", 0.375, 0.625, 0.2334], ["Ge", 0.625, 0.375, 0.2334], ["Sn", 0.875, 0.125, 0.2334], ["Ge", 0.625, 0.875, 0.2334], ["Sn", 0.875, 0.625, 0.2334], ["Ge", 0.0041, 0.2541, 0.1855], ["Ge", 0.2459, 0.9959, 0.1855], ["Ge", 0.0041, 0.7541, 0.1855], ["Ge", 0.2459, 0.4959, 0.1855], ["Ge", 0.5041, 0.2541, 0.1855], ["Ge", 0.7459, 0.9959, 0.1855], ["Ge", 0.5041, 0.7541, 0.1855], ["Ge", 0.7459, 0.4959, 0.1855], ["Ge", 0.125, 0.125, 0.1406], ["Ge", 0.375, 0.375, 0.1406], ["Ge", 0.125, 0.625, 0.1406], ["Ge", 0.375, 0.875, 0.1406], ["Ge", 0.625, 0.125, 0.1406], ["Ge", 0.875, 0.375, 0.1406], ["Ge", 0.625, 0.625, 0.1406], ["Ge", 0.875, 0.875, 0.1406], ["Ge", 0.0028, 0.9955, 0.0938], ["Ge", 0.2502, 0.2524, 0.096], ["Ge", 0.003, 0.4929, 0.0945], ["Ge", 0.2523, 0.7511, 0.097], ["Ge", 0.5137, 0.9887, 0.0951], ["Ge", 0.7476, 0.2542, 0.0936], ["Ge", 0.5059, 0.4978, 0.0957], ["Ge", 0.7549, 0.7441, 0.0949], ["Ge", 0.1298, 0.3693, 0.0503], ["Sn", 0.4142, 0.1518, 0.0502], ["Ge", 0.1308, 0.8668, 0.0503], ["Sn", 0.3821, 0.6309, 0.0451], ["Ge", 0.5914, 0.3474, 0.0504], ["Sn", 0.8763, 0.1238, 0.0419], ["Ge", 0.6493, 0.8769, 0.0487], ["Sn", 0.8667, 0.6055, 0.0406], ["Ge", 0.0132, 0.2608, 0.9987], ["Ge", 0.2756, 0.9338, 0.9933], ["Ge", 0.0438, 0.7161, 0.0055], ["Ge", 0.2381, 0.5007, 0.0041], ["Ge", 0.5098, 0.1537, 0.977], ["Ge", 0.7671, 0.9808, 0.9874], ["Ge", 0.5332, 0.7551, 0.0006], ["Ge", 0.6972, 0.4932, 0.9968], ["Zr", 0.0812, 0.2271, 0.8908], ["O", 0.42, 0.7745, 0.6316], ["O", 0.0516, 0.6102, 0.9014], ["O", 0.7379, 0.8982, 0.6043], ["O", 0.3322, 0.2915, 0.742], ["Zr", 0.9383, 0.4428, 0.5793], ["O", 0.681, 0.0386, 0.8129], ["O", 0.8931, 0.4873, 0.8667], ["Zr", 0.5072, 0.0551, 0.8059], ["O", 0.968, 0.809, 0.5723], ["Zr", 0.9352, 0.2871, 0.6941], ["O", 0.5205, 0.3342, 0.7024], ["Zr", 0.7344, 0.8689, 0.8102], ["O", 0.0038, 0.0819, 0.864], ["O", 0.2505, 0.5022, 0.5037], ["O", 0.5121, 0.5988, 0.7211], ["O", 0.2706, 0.573, 0.8891], ["O", 0.8729, 0.964, 0.7814], ["O", 0.7994, 0.98, 0.7078], ["O", 0.9034, 0.3362, 0.6316], ["Zr", 0.8274, 0.8866, 0.5509], ["O", 0.3713, 0.8962, 0.487], ["Ti", 0.7997, 0.642, 0.7609], ["Zr", 0.5555, 0.4897, 0.8309], ["O", 0.1589, 0.7435, 0.5981], ["O", 0.4406, 0.6382, 0.8069], ["O", 0.4938, 0.4009, 0.8864], ["O", 0.9685, 0.2804, 0.5561], ["O", 0.5627, 0.5354, 0.6043], ["O", 0.135, 0.6033, 0.9803], ["O", 0.5275, 0.8157, 0.9462], ["O", 0.8455, 0.1768, 0.8124], ["O", 0.7334, 0.4629, 0.941], ["O", 0.7878, 0.3379, 0.7591], ["O", 0.2474, 0.5385, 0.7541], ["Zr", 0.9183, 0.1673, 0.5966], ["O", 0.8659, 0.0204, 0.9419], ["O", 0.7671, 0.2077, 0.6943], ["Zr", 0.0672, 0.5683, 0.7432], ["O", 0.7209, 0.777, 0.5186], ["O", 0.5246, 0.0266, 0.5955], ["O", 0.2983, 0.0329, 0.6812], ["O", 0.9482, 0.7192, 0.7494], ["O", 0.0349, 0.7981, 0.9575], ["O", 0.0301, 0.0207, 0.597], ["O", 0.9391, 0.3864, 0.9804], ["Zr", 0.1762, 0.7325, 0.9075], ["O", 0.3473, 0.824, 0.7393], ["O", 0.081, 0.5331, 0.5989], ["O", 0.0985, 0.9332, 0.6906], ["O", 0.1077, 0.6347, 0.8089], ["Zr", 0.8714, 0.3632, 0.8188], ["O", 0.2471, 0.247, 0.8754], ["O", 0.019, 0.5196, 0.5216], ["O", 0.0936, 0.3925, 0.9092], ["O", 0.0334, 0.2894, 0.8264], ["O", 0.62, 0.6309, 0.9787], ["Zr", 0.6582, 0.4354, 0.7352], ["O", 0.4513, 0.9613, 0.8589], ["O", 0.8106, 0.0617, 0.5463], ["O", 0.8817, 0.8809, 0.4795], ["O", 0.3988, 0.3374, 0.4752], ["Zr", 0.6737, 0.7086, 0.9187], ["O", 0.5678, 0.2837, 0.5906], ["O", 0.5087, 0.4222, 0.7752], ["O", 0.7617, 0.8393, 0.9581], ["O", 0.0871, 0.6469, 0.6878], ["O", 0.3362, 0.5865, 0.5779], ["Zr", 0.0204, 0.0901, 0.7975], ["Zr", 0.9606, 0.4809, 0.9265], ["Ti", 0.4237, 0.6156, 0.6224], ["O", 0.6777, 0.2743, 0.5206], ["O", 0.69, 0.3774, 0.8442], ["Ti", 0.6138, 0.4186, 0.5609], ["O", 0.6854, 0.5502, 0.7877], ["O", 0.7449, 0.1614, 0.6127], ["O", 0.578, 0.277, 0.9586], ["Zr", 0.2891, 0.2583, 0.8061], ["O", 0.0373, 0.1801, 0.6555], ["O", 0.544, 0.8537, 0.7926], ["Zr", 0.9523, 0.8823, 0.7267], ["Zr", 0.6676, 0.3199, 0.9055], ["O", 0.4297, 0.0832, 0.9364], ["O", 0.0772, 0.1911, 0.9543], ["O", 0.4369, 0.2, 0.8244], ["O", 0.1895, 0.1233, 0.7871], ["O", 0.6494, 0.128, 0.8924], ["O", 0.921, 0.5274, 0.7879], ["O", 0.8403, 0.6964, 0.9038], ["O", 0.6571, 0.7071, 0.6596], ["Zr", 0.4267, 0.9506, 0.6369], ["Zr", 0.8148, 0.0997, 0.8703], ["O", 0.5907, 0.1551, 0.7532], ["O", 0.5574, 0.4875, 0.5136], ["Zr", 0.64, 0.1215, 0.558], ["Zr", 0.5519, 0.9822, 0.9124], ["Zr", 0.1819, 0.6023, 0.5512], ["O", 0.1921, 0.7603, 0.5157], ["O", 0.0889, 0.9363, 0.7697], ["Zr", 0.2468, 0.9612, 0.7394], ["O", 0.7112, 0.7781, 0.7477], ["O", 0.5676, 0.6344, 0.8743], ["Zr", 0.4717, 0.7764, 0.8466], ["Zr", 0.2728, 0.5979, 0.8208], ["O", 0.3027, 0.4227, 0.9619], ["O", 0.024, 0.4139, 0.7193], ["O", 0.9544, 0.1569, 0.7407], ["Zr", 0.773, 0.1192, 0.7518], ["O", 0.6881, 0.4093, 0.6673], ["O", 0.845, 0.2663, 0.8937], ["O", 0.6313, 0.8414, 0.874], ["O", 0.2549, 0.9695, 0.6018], ["Zr", 0.1289, 0.8907, 0.5624], ["O", 0.8162, 0.7196, 0.82], ["O", 0.5018, 0.1343, 0.6704], ["O", 0.8292, 0.9259, 0.864], ["O", 0.8799, 0.5922, 0.6196], ["O", 0.0767, 0.9806, 0.5105], ["O", 0.394, 0.0556, 0.7567], ["Zr", 0.3867, 0.4682, 0.7226], ["Zr", 0.7285, 0.8628, 0.6647], ["O", 0.0461, 0.807, 0.8731], ["Zr", 0.1446, 0.0455, 0.6468], ["O", 0.5676, 0.0452, 0.5065], ["Zr", 0.9129, 0.8604, 0.9161], ["Zr", 0.7195, 0.561, 0.6395], ["O", 0.7577, 0.4604, 0.575], ["Zr", 0.6321, 0.2475, 0.6521], ["O", 0.901, 0.8053, 0.6681], ["O", 0.8562, 0.3957, 0.4835], ["Zr", 0.0186, 0.6929, 0.6332], ["Zr", 0.3162, 0.406, 0.8987], ["Ti", 0.4579, 0.1879, 0.7221], ["O", 0.3615, 0.5208, 0.6633], ["O", 0.6244, 0.0403, 0.9731], ["O", 0.3074, 0.4267, 0.8291], ["O", 0.5516, 0.8974, 0.687], ["O", 0.7751, 0.5624, 0.711], ["O", 0.2977, 0.7626, 0.8556], ["Zr", 0.9588, 0.6441, 0.8447], ["O", 0.2654, 0.8353, 0.9513], ["Zr", 0.5166, 0.7705, 0.7304]]}, "definitions": "The barrier for holes is the channel's valence edge less the insulator's, and that for electrons is the insulator's conduction edge less the channel's. By our own rule, the glass's valence edge passes over one filled level for every 20 anions, which in oxides usually puts it 0.2 to 0.7 eV under the highest, and with nitrogen can put it further. Its conduction edge passes over up to as many empty levels that are spread over fewer than ten atoms.", "notes_on_the_results": {"caveats": ["The channel has next to no gap in this calculation, and any that the real one has would lower the barrier for electrons."]}, "run_times": ["r²SCAN and HSE06 on the channel's crystal in our DFT code (8 atoms): 55 s on 16 vCPUs (Intel Xeon).", "melt, quench and vibrations of the glass with PET-MAD, 6 runs (99 atoms): 1,673 to 2,534 s each on 4 vCPUs (AMD EPYC, Intel Xeon).", "r²SCAN relaxation of the glass in our DFT code, 6 runs (99 atoms): 88 to 442 s each on 16 vCPUs (AMD EPYC, Intel Xeon).", "levels of the glass in our DFT code, once with HSE06 and twice with dielectric-dependent PBE0, 6 runs (99 atoms): 208 to 513 s each on 16 vCPUs (AMD EPYC, Intel Xeon).", "melt and quench of the insulator on the channel with PET-MAD, 10 runs (230 atoms): 555 to 1,229 s each on 16 vCPUs (AMD EPYC, Intel Xeon).", "r²SCAN relaxation of the stack in our DFT code, 10 runs (230 atoms): 255 to 760 s each on 16 vCPUs (AMD EPYC, Intel Xeon)."]}